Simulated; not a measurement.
{"formula": "BaAgScSe2S", "space_group": "Cmcm", "property": "large polarons", "method": {"name": "r²SCAN, by Fröhlich's model and Feynman's solution of it, from the band masses, the Born charges and the vibrations at Γ", "program": "dft", "known_error": "In our tests on six simple semiconductors and halides, the electrons' coupling lay within 20% of the value that follows from measurements in five (listed by Devreese, arXiv:cond-mat/0004497) and was half of it in CuCl (whose measured phonon we took from memory), and holes, edges of d or f bands and compounds of Pb, Bi or Po weren't tested."}, "notes": ["Spin–orbit coupling is left out. Where an edge is made of the levels of Se, other than s levels, it can change that carrier's mass severalfold, and the other values change with the mass.", "Masses are in electron masses, at the polar phonons' energy from each band edge, and α is the Fröhlich coupling. The model leaves out short-range forces, which can trap a carrier whatever its α.", "Here k is in the reciprocal vectors of the cell that is given.", "The remaining notes are on the crystal's structure and ground state.", "r²SCAN puts Cu's and Ag's filled d levels too high, so such a compound's gap is typically 0.6 to 1.1 eV too narrow, and can close."], "caution": "Some of these results are doubtful; see the notes after them.", "values": {"electron_frohlich_coupling": 2.8, "electron_polaron_binding_meV": 62, "electron_polaron_mass_m_e": 1.4, "hole_frohlich_coupling": 2.36, "hole_polaron_binding_meV": 52, "hole_polaron_mass_m_e": 0.88, "mean_longitudinal_polar_phonon_meV": 21}, "structure": {"cell": {"a": 4.128, "b": 13.906, "c": 10.249}, "sites": [["Ag", "4c", 0, 0.47, 0.25], ["Ba", "4c", 0, 0.7429, 0.25], ["Sc", "4a", 0, 0, 0], ["Se", "8f", 0, 0.3674, 0.0411], ["S", "4c", 0, 0.0711, 0.25]], "relaxed_in": "r²SCAN", "starting_structure": "a calculated one from the Open Quantum Materials Database"}, "ground_state": {"method": "r²SCAN", "program": "dft", "energy_above_hull_meV_per_atom": 35, "magnetic_order": "none"}, "notes_on_the_results": {"notes": ["ε∞ is 7.22 and ε₀ is too large to be sure of, and 1/ε∞ − 1/ε₀, as a mean over directions, is 0.115. The longitudinal polar modes that screen most lie between 7 and 36 meV. One mean stands for them only roughly.", "Electrons, at the zone-boundary point k = (0, 1, 0): the conductivity mass is 0.76, and α uses ⟨√m⟩² = 0.83. Summed over the polar modes, α is 2.80, and with a mean phonon of 21 meV the length √(ħ/2mω) is 14.6 Å. The polaron is bound by 61.9 meV, and its mass is 1.4. By direction and band, the masses run from about 0.43 to 1.3 or more, so one mass stands for them only roughly.", "Holes, at Γ: the conductivity mass is 0.50, and α uses ⟨√m⟩² = 0.59. Summed over the polar modes, α is 2.36, and with a mean phonon of 21 meV the length √(ħ/2mω) is 17.5 Å. The polaron is bound by 51.6 meV, and its mass is 0.88. With the band's anisotropy, the coupling is taken to add to the polaron's mass as α = 2.80 would in a round band. By direction and band, the masses run from about 0.23 to 1.1 or more, so one mass stands for them only roughly.", "With so narrow a calculated gap, ε∞ and a light band's mass can be far off, and the polarons' values with them."]}, "run_times": {"this_property": ["r²SCAN DFPT Γ-point phonons, permittivity and Born charges with their ground state (12 atoms, 81 k-points, further k-points of its own for the field's response): 83 s on 16 vCPUs (AMD EPYC).", "r²SCAN DFPT Γ-point phonons with their ground state (12 atoms, 270 k-points): 90 s on 16 vCPUs (AMD EPYC).", "r²SCAN single point with band energies, 2 runs (12 atoms, 48 k-points, bands at 56 k-points): 22 to 28 s each on 4 vCPUs (AMD EPYC).", "Together these used 49 vCPU-minutes."]}}